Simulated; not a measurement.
{"formula": "Co2PtTe6", "space_group": "P-31m", "property": "electric field gradients and quadrupole couplings", "method": {"name": "r²SCAN+rVV10", "program": "dft", "known_error": "These runs use's own PAW data, which differ from the ground state's."}, "notes": ["The gradients are for atoms at rest. Vzz is the tensor's principal value of largest size. A coupling is the size of eQVzz/h, for the isotope's tabulated quadrupole moment Q (Stone, IAEA, INDC(NDS)-0833, 2021).", "Spin–orbit coupling is left out, which can move the gradients at and beside Pt and Te. In our tests it moved some heavy elements' by next to nothing, and Bi's in Bi₂Se₃ by over half.", "We haven't compared a gradient at Pt with measurement, so the known error doesn't cover it."], "caution": "Some of these results are doubtful; see the notes after them.", "structure": {"cell": {"a": 6.702, "c": 5.396}, "sites": [["Co", "2c", "1/3", "2/3", 0], ["Pt", "1a", 0, 0, 0], ["Te", "6k", 0.3483, 0, 0.2434]], "relaxed_in": "r²SCAN+rVV10", "starting_structure": "a calculated one from the Alexandria database"}, "values": {"sites": {"Co": {"Vzz_1e21_V_per_m2": 2.34, "asymmetry": 0.0, "isotope": "59Co", "quadrupole_coupling_size_MHz": 23.8, "highest_NQR_line_MHz": 5.09}, "Pt": {"Vzz_1e21_V_per_m2": 5.18, "asymmetry": 0.0, "Vzz_axis": "along c"}, "Te": {"Vzz_1e21_V_per_m2": 16.5, "asymmetry": 0.62}}}, "ground_state": {"method": "r²SCAN+rVV10", "program": "dft", "energy_above_hull_meV_per_atom": 11, "magnetic_order": "none"}, "notes_on_the_results": {"notes": ["At Pt, a coarser mesh of k-points changes the gradient by 8%.", "By Löwdin's projections in the DFT code, Pt's d orbitals hold 8.94 electrons, and dxy + dx²−y² − (dxz + dyz)/2 − dz² is −0.03, with z along the axis of Vzz. These counts move charge from anions to cations, so they compare only between sites with like neighbours, and to about 0.03 electron. A positive imbalance makes Vzz more positive, but uneven p orbitals, which aren't counted, often outweigh it.", "The gradient at Pt is what is left of large parts that cancel.", "At Co and Te, a coarser mesh of k-points may change the gradient by up to a quarter, or by 0.04 × 10²¹ V/m² where it is small."]}, "run_times": {"this_property": ["r²SCAN+rVV10 single point with electric field gradients (9 atoms, 2,160 k-points): 63 s on 4 vCPUs (Intel Xeon).", "r²SCAN+rVV10 single point with electric field gradients on a coarser k-mesh as a check (9 atoms, 1,200 k-points): 57 s on 4 vCPUs (Intel Xeon).", "r²SCAN+rVV10 single point (9 atoms, 576 k-points): 17 s on 16 vCPUs (AMD EPYC).", "Together these used 13 vCPU-minutes."]}}